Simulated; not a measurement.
{"formula": "ZnSc2S4", "space_group": "Fd-3m", "property": "relaxed structure and ground state", "method": {"name": "SCAN", "program": "VASP 6.6.1", "in_general": "The crystal is relaxed with density functional theory in VASP, a plane-wave PAW code, using SCAN, a meta-GGA functional, with spin. DFT starts from a learned potential's guess (PET-MAD or PET-OMat) where that lies near the starting structure, and from the starting structure too where the guess goes far. A few collinear magnetic orders are tried wherever a moment survives, and the relaxation keeps the starting symmetry unless such an order lowers it. All this is at 0 K, for perfectly ordered crystals, without zero-point energy, spin–orbit coupling, a Hubbard U or long-range dispersion forces. VASP gives the energies, forces and stresses, and our own optimiser moves the atoms and the cell, with the stress corrected for the finite cutoff."}, "values": {"volume_Å3_per_atom": 20.49, "density_g_per_cm3": 3.28, "formation_energy_eV_per_atom": -1.846, "band_gap_eV": 0.92, "least_direct_gap_eV": 0.92, "magnetic_order": "none"}, "structure": {"origin_choice": 2, "cell": {"a": 10.47}, "sites": [["Zn", "8a", 0.125, 0.125, 0.125], ["Sc", "16d", 0.5, 0.5, 0.5], ["S", "32e", 0.2545, 0.2545, 0.2545]], "relaxed_in": "SCAN", "starting_structure": "a calculated one from the Materials Project", "before_relaxation": {"space_group": "Fd-3m", "origin_choice": 2, "cell": {"a": 10.5}, "sites": [["Zn", "8a", 0.125, 0.125, 0.125], ["Sc", "16d", 0.5, 0.5, 0.5], ["S", "32e", 0.2544, 0.2544, 0.2544]]}}, "notes_on_the_results": {"notes": ["Relaxed ZnSc₂S₄: space group Fd-3m, 14 atoms in the primitive cell, 20.49 Å³ per atom, 3.28 g/cm³", "Neighbours: Zn has 4 S at 2.35 Å [ZnS₄ tetrahedron]. Sc has 6 S at 2.57 Å [ScS₆ octahedron]. S has 1 Zn at 2.35 Å and 3 Sc at 2.57 Å. The shortest Sc–Sc distance is 3.70 Å.", "Formation energy: −1.846 eV per atom, from hcp Zn (space group P6_3/mmc), hcp Sc (space group P6_3/mmc, ferromagnetic in SCAN, unlike the real metal) and orthorhombic S₈ (space group Fddd).", "Magnetism: no moments survive from a start with parallel spins.", "Band gap (SCAN): 0.92 eV, direct, at Γ."]}, "run_times": {"this_calculation": ["VASP, SCAN single point, 2 runs (14 atoms): 4.5 min (16 k-points, spin-polarised, light settings) and 5.8 min (4×4×4 k-mesh) on 4 vCPUs (AMD EPYC).", "The learned potential PET-OMat, finite-difference Hessian to precondition DFT's relaxation (14 atoms): 8 s on 4 vCPUs (Intel Xeon).", "VASP, SCAN relaxation (14 atoms, 4×4×4 k-mesh, 3 steps): 8.9 min on 16 vCPUs (AMD EPYC).", "VASP, SCAN single point with band energies (14 atoms, 4×4×4 k-mesh, bands at 34 k-points): 7.5 min on 16 vCPUs (Intel Xeon).", "Together these used 5.0 vCPU-hours."]}}